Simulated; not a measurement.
{"formula": "CaMg9Au2", "space_group": "I4_1/amd", "property": "Mössbauer parameters", "of": {"nucleus": "197Au"}, "method": {"name": "r²SCAN", "program": "dft", "known_error": "Those of linear gold(I) were 11 to 38% too small, and those of square-planar gold(III) up to 1.9 mm/s off, most of all where the measured one is near zero."}, "notes": ["Spin–orbit coupling is left out, which can move the gradients at and beside Au. In our tests it moved some heavy elements' by next to nothing, and Bi's in Bi₂Se₃ by over half.", "The line was fitted to shifts from −1.47 to +2.45 mm/s, so one outside that range may be further off."], "structure": {"origin_choice": 2, "cell": {"a": 11.881, "c": 7.577}, "sites": [["Ca", "4a", 0, 0.75, 0.125], ["Mg", "4b", 0, 0.25, 0.375], ["Mg", "32i", 0.1228, 0.0514, 0.1888], ["Au", "8d", 0, 0, 0.5]], "relaxed_in": "r²SCAN", "starting_structure": "a calculated one from the Alexandria database"}, "values": {"sites": {"Au": {"isomer_shift_mm_per_s": null, "quadrupole_splitting_mm_per_s": 1.1, "Vzz_1e21_V_per_m2": 10.1, "asymmetry": 0.42, "Vzz_axis": "at 56° to its shortest bond (to Mg)"}}}, "ground_state": {"method": "r²SCAN", "program": "dft", "energy_above_hull_meV_per_atom": 40, "magnetic_order": "none"}, "notes_on_the_results": {"notes": ["The parameters are for atoms at rest. Velocities are for the γ ray of 77.3 keV. The splitting has the sign of eQVzz, for the ground level's tabulated quadrupole moment Q of +547 mb (Stone, IAEA, INDC(NDS)-0833, 2021).", "At Au the isomer shift comes out as +4.67 mm/s.", "By Löwdin's projections in the DFT code, Au's d orbitals hold 9.82 electrons, and dxy + dx²−y² − (dxz + dyz)/2 − dz² is −0.02, with z along the axis of Vzz. These counts move charge from anions to cations, so they compare only between sites with like neighbours, and to about 0.03 electron. A positive imbalance makes Vzz more positive, but uneven p orbitals, which aren't counted, often outweigh it.", "The isomer shift is against a source in Pt, from the density at the nucleus by a straight line that is fitted to the measured shifts of 12 sites. It misses those by nearly a fifth of their range, so the shift isn't given as a value."]}, "run_times": {"this_property": ["r²SCAN single point with electric field gradients (24 atoms, 360 k-points): 2.4 min on 4 vCPUs (Intel Xeon).", "r²SCAN single point with electric field gradients on a coarser k-mesh as a check (24 atoms, 180 k-points): 2.5 min on 4 vCPUs (Intel Xeon).", "r²SCAN single point (24 atoms, 180 k-points): 39 s on 16 vCPUs (Intel Xeon).", "Together these used 30 vCPU-minutes."]}}